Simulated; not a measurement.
{"formula": "AgIn(SeO3)2", "space_group": "Pnma", "property": "electric field gradients and quadrupole couplings", "method": {"name": "r²SCAN", "program": "dft", "known_error": "In our tests on 74 crystals, 83 quadrupole couplings of various elements lay typically 10% from the measured ones, and within 25% four times in five, though small ones can be far off."}, "notes": ["The gradients are for atoms at rest. Vzz is the tensor's principal value of largest size. A coupling is the size of eQVzz/h, for the isotope's tabulated quadrupole moment Q (Stone, IAEA, INDC(NDS)-0833, 2021). A site's number counts its element's sites in the structure's order.", "Spin–orbit coupling is left out, which can move the gradients at and beside In. In our tests it moved some heavy elements' by next to nothing, and Bi's in Bi₂Se₃ by over half.", "The remaining notes are on the crystal's structure and ground state.", "r²SCAN puts Cu's and Ag's filled d levels too high, so such a compound's gap is typically 0.8 to 1.5 eV too narrow, and can close."], "structure": {"cell": {"a": 12.903, "b": 5.511, "c": 8.204}, "sites": [["Ag", "4c", 0.1185, 0.25, 0.0138], ["In", "4c", 0.4014, 0.25, 0.1934], ["Se", "4c", 0.2106, 0.25, 0.4878], ["Se", "4c", 0.4318, 0.25, 0.7826], ["O", "4c", 0.3379, 0.25, 0.4346], ["O", "4c", 0.4866, 0.25, 0.9707], ["O", "8d", 0.0036, 0.5146, 0.1927], ["O", "8d", 0.2159, 0.0069, 0.6168]], "relaxed_in": "r²SCAN", "starting_structure": "a guess, made by putting other elements into another crystal's structure, and relaxing or resizing it with learned potentials"}, "values": {"sites": {"Ag": {"Vzz_1e21_V_per_m2": 3.13, "asymmetry": 0.32}, "In": {"Vzz_1e21_V_per_m2": -3.09, "asymmetry": 0.38, "Vzz_axis": "towards a neighbouring O", "isotope": "115In", "quadrupole_coupling_size_MHz": 57.7, "highest_NQR_line_MHz": 9.51}, "Se1": {"Vzz_1e21_V_per_m2": -33.4, "asymmetry": 0.02}, "Se2": {"Vzz_1e21_V_per_m2": -35.5, "asymmetry": 0.08}, "O1": {"Vzz_1e21_V_per_m2": 13.6, "asymmetry": 0.23, "isotope": "17O", "quadrupole_coupling_size_MHz": 8.43, "highest_NQR_line_MHz": 2.5}, "O2": {"Vzz_1e21_V_per_m2": 13.8, "asymmetry": 0.44, "isotope": "17O", "quadrupole_coupling_size_MHz": 8.53, "highest_NQR_line_MHz": 2.47}, "O3": {"Vzz_1e21_V_per_m2": 13.4, "asymmetry": 0.17, "isotope": "17O", "quadrupole_coupling_size_MHz": 8.29, "highest_NQR_line_MHz": 2.47}, "O4": {"Vzz_1e21_V_per_m2": 13.9, "asymmetry": 0.24, "isotope": "17O", "quadrupole_coupling_size_MHz": 8.62, "highest_NQR_line_MHz": 2.56}}}, "ground_state": {"method": "r²SCAN", "program": "dft", "energy_above_hull_meV_per_atom": 0, "magnetic_order": "none"}, "notes_on_the_results": {"notes": ["By Löwdin's projections, In's p orbital along the axis of Vzz holds 0.41 electrons, and the two across it 0.41 each on average. These counts move charge from anions to cations, so they compare only between sites with like neighbours, and to about 0.03 electron. In our tests an imbalance of under 0.2 electron followed the gradient poorly."]}, "run_times": {"this_property": ["r²SCAN single point with electric field gradients (40 atoms, 105 k-points): 21 s on 16 vCPUs (AMD EPYC).", "r²SCAN single point (40 atoms, 105 k-points): 32 s on 16 vCPUs (AMD EPYC).", "Together these used 14 vCPU-minutes."]}}